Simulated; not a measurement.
{"material": "P-6m2 NbN(10-11) on Cmce Ga(100)", "family": "joints between two conductors", "design": {"substrate": "Ga", "film": "NbN P-6m2", "fit": 1}, "method": "One abrupt interface between two stoichiometric slabs in vacuum, at 0 K, with the film strained to the substrate. Indices are on the axes of each space group's standard setting. Each crystal was relaxed beforehand in r²SCAN+rVV10 in VASP. The learned potential PET-MAD ranked its faces and endings, and with D3 chose the arrangement, and but for magnetic metals and some other magnets set the film's thinning and inner displacements and each slab's far face, which DFT holds as they are. r²SCAN+rVV10 in our DFT code (PAW, 480 eV, dipole correction) relaxed up to 6 Å on each side of the interface, and the same atoms of each slab alone, for up to three pairs of endings. The values are those of the pair with the highest work of separation less the cost of its two cuts, which is the potential's less what the bare slabs gain in DFT.", "check_against_measurements": {"summary": "The works were compared with published values for 30 pairs. The 6 pairs of solid elements, whose values rest on estimated surface energies, were 0.27 J/m² off (root mean square), but the 24 of a metal on a carbide, nitride or boride, mostly measured as liquid drops and then raised by 28% (the median by which the solid metals' calculated surface energies exceed their liquids' measured surface tensions), were 1.3 J/m² too high on average, and their differences hardly beat predicting none (1.15 against 1.26 J/m²). The work functions of 41 faces, nearly all of elements, were 0.31 eV off, and 0.11 eV too low on average. Works between other compounds, and the distance, are unchecked. About a fifth of the library was added after this comparison: most of its magnets, ordered alloys and semimetals, every crystal of over 24 atoms, and those with Pr, Nd or a noble gas.", "properties": {"work of separation": {"bar": "missed, with an error in a change of 1.18 J/m², against a bar of 0.45 and 1.44 for predicting no change", "least_change_taken_as_resolved": "1.45 J/m²"}, "contact potential": {"bar": "missed, with an error in a change of 0.41 eV, against a bar of 0.30 and 0.82 for predicting no change", "least_change_taken_as_resolved": "0.45 eV"}}}, "warnings": ["Nothing tests how far the two crystals would react in time, or whether this interface could be grown. Other faces, endings or oxygen contents can give very different values."], "substrate": {"formula": "Ga", "space_group": "Cmce", "lattice_lengths_A": [4.465, 7.564, 4.483], "face": "(100)", "cells_in_the_ending": 1, "outer_planes_before_relaxing": "Ga₄, Ga₄ at 2.2 Å", "bare_work_function_eV": 4.43}, "film": {"formula": "NbN", "space_group": "P-6m2", "lattice_lengths_A": [2.948, 2.948, 2.873], "face": "(10-11)", "cells_in_the_ending": 1, "outer_planes_before_relaxing": "Nb, N at 0.3 Å, Nb at 1.9 Å, N at 2.2 Å", "on_the_relaxed_bare_face": "each element's outermost atom lies at a depth of 0.0 Å for Nb and 0.4 Å for N", "note": "The lattice lengths are the unstrained crystal's, and the bare levels the strained film's.", "bare_work_function_eV": 3.6}, "fit": "6 cells of NbN(10-11) on 2 of Ga(100), with [10-1-2] along [010], in 67.8 Å² and 132 atoms; the film is strained by +1.4% and −1.6% in the plane and +0.2% along its normal", "values": {"work_of_separation_J_per_m2": 2.84, "shortest_distance_across_A": 2.72, "contact_potential_eV": -0.83}, "standard_errors": {}, "definitions": {"work_of_separation_J_per_m2": "The energy to part the interface into two relaxed slabs, with the film still strained.", "shortest_distance_across_A": "The shortest distance between an atom of the substrate and one of the film.", "contact_potential_eV": "The film's work function less the substrate's, on the bare faces that join."}, "search": ["the learned potential PET-MAD, with D3's dispersion, relaxed 32 placings, and has a work of separation of 2.90 J/m² for this one", "Ga ends, before relaxing and in one cell of its face, in Ga₄, Ga₄ at 2.2 Å", "NbN ends, before relaxing and in one cell of its face, in Nb, N at 0.3 Å, Nb at 1.9 Å, N at 2.2 Å"], "other_endings": [], "bonding": "shortest distance across 2.72 Å (Nb–Ga, the film's atom first); contacts within 1.17 times their covalent radii and 0.7 Å of both atoms' shortest: Nb–Ga 23.6 per nm² at 2.72–3.34 Å", "structure": {"cell_A": [[0.0, 7.564, 0.0], [-8.966, 0.0, 0.0], [0.0, 0.0, 38.4]], "symbols": "Ga Ga Ga Ga Ga Ga Ga Ga Ga Ga Ga Ga Ga Ga Ga Ga Ga Ga Ga Ga Ga Ga Ga Ga Ga Ga Ga Ga Ga Ga Ga Ga Ga Ga Ga Ga Ga Ga Ga Ga Ga Ga Ga Ga Ga Ga Ga Ga N Nb N Nb N Nb N Nb N Nb N Nb N Nb N Nb N Nb N Nb N Nb N Nb N Nb N Nb N Nb N Nb N Nb N Nb N Nb N Nb N Nb N Nb N Nb N Nb N Nb N Nb N Nb N Nb N Nb N Nb N Nb N Nb N Nb N Nb N Nb N Nb N Nb N Nb N Nb N Nb N Nb N Nb", "substrate_atoms": 48, "positions_from_the_learned_potential_A": [[-2.46, 1.25, 6.66], [-2.02, 6.3, 6.66], [-0.22, 2.52, 6.66], [-4.26, 5.03, 6.66], [-2.69, 4.94, 8.92], [-1.79, 2.62, 8.91], [-0.44, 6.41, 8.91], [-4.03, 1.16, 8.91], [-2.62, 1.18, 11.13], [-1.86, 6.38, 11.13], [-0.38, 2.6, 11.13], [-4.11, 4.96, 11.13], [-2.59, 4.92, 13.34], [-1.93, 2.55, 13.3], [-0.31, 6.33, 13.3], [-4.21, 1.18, 13.35], [-2.77, 1.11, 15.51], [-1.88, 6.38, 15.4], [-0.36, 2.61, 15.4], [-3.99, 4.89, 15.65], [-2.3, 5.2, 17.93], [-2.05, 2.81, 17.26], [-0.19, 6.6, 17.26], [-3.9, 1.12, 18.01], [-6.94, 1.25, 6.66], [-6.5, 6.3, 6.66], [-4.7, 2.52, 6.66], [-8.74, 5.03, 6.66], [-7.17, 4.94, 8.92], [-6.27, 2.62, 8.91], [-4.93, 6.41, 8.91], [-8.51, 1.16, 8.91], [-7.1, 1.18, 11.13], [-6.35, 6.38, 11.13], [-4.86, 2.6, 11.13], [-8.59, 4.96, 11.13], [-7.0, 4.96, 13.35], [-6.41, 2.57, 13.32], [-4.8, 6.36, 13.32], [-8.62, 1.14, 13.34], [-7.22, 1.1, 15.65], [-6.26, 6.38, 15.59], [-4.95, 2.6, 15.59], [-8.44, 4.9, 15.5], [-7.3, 4.91, 18.01], [-6.36, 2.37, 17.78], [-4.84, 6.15, 17.77], [-8.9, 1.43, 17.92], [-6.35, 1.73, 31.74], [-4.85, 0.27, 31.5], [-6.35, 7.28, 29.92], [-6.35, 1.87, 29.62], [-4.86, 1.37, 28.0], [-6.35, 7.33, 27.68], [-4.86, 6.82, 26.1], [-4.86, 1.43, 25.78], [-6.35, 0.92, 24.2], [-4.85, 6.88, 23.87], [-4.86, 2.6, 22.29], [-6.36, 0.99, 21.95], [-4.87, 0.51, 20.5], [-3.4, 6.44, 20.03], [-7.84, 5.51, 31.74], [-6.34, 4.05, 31.5], [-7.84, 3.49, 29.92], [-7.84, 5.66, 29.62], [-6.35, 5.15, 28.0], [-7.84, 3.55, 27.68], [-6.35, 3.04, 26.1], [-6.35, 5.21, 25.78], [-7.85, 4.7, 24.19], [-6.35, 3.09, 23.87], [-6.35, 6.38, 22.29], [-7.85, 4.77, 21.94], [-6.34, 4.3, 20.5], [-4.86, 2.66, 20.06], [-0.37, 1.73, 31.74], [-7.84, 0.27, 31.5], [-0.37, 7.28, 29.92], [-0.37, 1.87, 29.62], [-7.85, 1.37, 28.0], [-0.37, 7.33, 27.68], [-7.85, 6.82, 26.1], [-7.85, 1.43, 25.78], [-0.38, 0.92, 24.18], [-7.85, 6.87, 23.87], [-7.85, 2.6, 22.28], [-0.37, 0.97, 21.91], [-7.83, 0.48, 20.43], [-6.34, 6.44, 20.06], [-1.87, 5.51, 31.74], [-0.37, 4.05, 31.5], [-1.87, 3.49, 29.92], [-1.87, 5.66, 29.62], [-0.37, 5.15, 28.0], [-1.87, 3.55, 27.68], [-0.37, 3.04, 26.1], [-0.37, 5.21, 25.78], [-1.87, 4.7, 24.18], [-0.38, 3.09, 23.86], [-0.38, 6.37, 22.26], [-1.87, 4.75, 21.91], [-0.37, 4.26, 20.41], [-7.8, 2.66, 20.03], [-3.36, 1.73, 31.74], [-1.86, 0.27, 31.5], [-3.36, 7.28, 29.92], [-3.36, 1.87, 29.62], [-1.87, 1.37, 28.0], [-3.36, 7.33, 27.68], [-1.87, 6.82, 26.1], [-1.87, 1.43, 25.78], [-3.36, 0.92, 24.19], [-1.86, 6.87, 23.86], [-1.86, 2.59, 22.26], [-3.35, 0.99, 21.94], [-1.87, 0.48, 20.41], [-0.36, 6.38, 19.94], [-4.86, 5.51, 31.74], [-3.36, 4.05, 31.5], [-4.86, 3.49, 29.92], [-4.85, 5.66, 29.62], [-3.36, 5.15, 28.0], [-4.86, 3.55, 27.68], [-3.36, 3.04, 26.1], [-3.36, 5.21, 25.78], [-4.85, 4.71, 24.2], [-3.35, 3.09, 23.87], [-3.35, 6.38, 22.28], [-4.85, 4.77, 21.95], [-3.38, 4.26, 20.43], [-1.87, 2.6, 19.94]], "relaxed_positions_A": [[-2.46, 1.25, 6.66], [-2.02, 6.3, 6.66], [-0.22, 2.52, 6.66], [-4.26, 5.03, 6.66], [-2.69, 4.94, 8.92], [-1.79, 2.62, 8.91], [-0.44, 6.41, 8.91], [-4.03, 1.16, 8.91], [-2.62, 1.18, 11.13], [-1.86, 6.38, 11.13], [-0.38, 2.6, 11.13], [-4.11, 4.96, 11.13], [-2.63, 4.96, 13.34], [-1.91, 2.6, 13.28], [-0.33, 6.38, 13.28], [-4.17, 1.2, 13.34], [-2.77, 1.12, 15.49], [-1.82, 6.41, 15.39], [-0.42, 2.63, 15.38], [-3.91, 4.86, 15.67], [-2.28, 5.27, 17.86], [-2.14, 2.84, 17.25], [-0.1, 6.63, 17.25], [-4.03, 1.14, 17.88], [-6.94, 1.25, 6.66], [-6.5, 6.3, 6.66], [-4.7, 2.52, 6.66], [-8.74, 5.03, 6.66], [-7.17, 4.94, 8.92], [-6.27, 2.62, 8.91], [-4.93, 6.41, 8.91], [-8.51, 1.16, 8.91], [-7.1, 1.18, 11.13], [-6.35, 6.38, 11.13], [-4.86, 2.6, 11.13], [-8.59, 4.96, 11.13], [-7.04, 4.98, 13.34], [-6.38, 2.6, 13.3], [-4.83, 6.38, 13.3], [-8.58, 1.18, 13.34], [-7.3, 1.07, 15.67], [-6.23, 6.4, 15.56], [-4.98, 2.62, 15.56], [-8.44, 4.9, 15.49], [-7.18, 4.93, 17.88], [-6.41, 2.44, 17.74], [-4.8, 6.22, 17.74], [-8.93, 1.49, 17.86], [-6.35, 1.71, 31.76], [-4.85, 0.26, 31.51], [-6.35, 7.26, 29.93], [-6.35, 1.86, 29.63], [-4.85, 1.36, 28.01], [-6.35, 7.31, 27.7], [-4.86, 6.8, 26.11], [-4.86, 1.41, 25.79], [-6.35, 0.91, 24.21], [-4.85, 6.86, 23.89], [-4.86, 2.58, 22.3], [-6.35, 0.96, 21.97], [-4.86, 0.5, 20.51], [-3.38, 6.43, 20.06], [-7.84, 5.5, 31.76], [-6.34, 4.04, 31.51], [-7.84, 3.48, 29.93], [-7.84, 5.64, 29.63], [-6.35, 5.14, 28.01], [-7.84, 3.53, 27.7], [-6.35, 3.02, 26.11], [-6.35, 5.19, 25.79], [-7.85, 4.69, 24.2], [-6.35, 3.08, 23.89], [-6.34, 6.37, 22.3], [-7.85, 4.75, 21.96], [-6.34, 4.29, 20.51], [-4.84, 2.64, 20.07], [-0.37, 1.71, 31.76], [-7.84, 0.26, 31.51], [-0.37, 7.26, 29.93], [-0.37, 1.86, 29.63], [-7.84, 1.36, 28.01], [-0.37, 7.31, 27.7], [-7.84, 6.8, 26.11], [-7.84, 1.41, 25.79], [-0.37, 0.9, 24.19], [-7.85, 6.86, 23.88], [-7.85, 2.58, 22.29], [-0.37, 0.95, 21.93], [-7.84, 0.46, 20.47], [-6.36, 6.42, 20.07], [-1.87, 5.5, 31.76], [-0.36, 4.04, 31.51], [-1.86, 3.48, 29.93], [-1.86, 5.64, 29.63], [-0.37, 5.14, 28.01], [-1.87, 3.53, 27.7], [-0.37, 3.02, 26.11], [-0.37, 5.19, 25.79], [-1.87, 4.68, 24.19], [-0.38, 3.07, 23.87], [-0.38, 6.36, 22.28], [-1.86, 4.73, 21.93], [-0.38, 4.25, 20.44], [-7.82, 2.64, 20.06], [-3.36, 1.71, 31.76], [-1.86, 0.26, 31.51], [-3.36, 7.26, 29.93], [-3.36, 1.86, 29.63], [-1.87, 1.36, 28.01], [-3.36, 7.31, 27.7], [-1.87, 6.8, 26.11], [-1.87, 1.41, 25.79], [-3.36, 0.91, 24.2], [-1.86, 6.85, 23.87], [-1.86, 2.57, 22.28], [-3.36, 0.96, 21.96], [-1.86, 0.47, 20.44], [-0.38, 6.37, 19.96], [-4.85, 5.5, 31.76], [-3.35, 4.04, 31.51], [-4.85, 3.48, 29.93], [-4.85, 5.64, 29.63], [-3.36, 5.14, 28.01], [-4.85, 3.53, 27.7], [-3.36, 3.02, 26.11], [-3.36, 5.19, 25.79], [-4.85, 4.69, 24.21], [-3.36, 3.07, 23.88], [-3.36, 6.36, 22.29], [-4.85, 4.74, 21.97], [-3.37, 4.24, 20.47], [-1.86, 2.59, 19.96]], "largest_force_eV_per_A": 0.035}, "run_times": ["structure search with the learned potential PET-MAD and D3 (132 atoms): 118 s on 16 vCPUs (AMD EPYC).", "r²SCAN+rVV10 relaxation of a slab in our DFT code, 3 runs (48 to 132 atoms): 47 to 211 s each on 16 vCPUs (AMD EPYC, Intel Xeon).", "r²SCAN+rVV10 single point of a slab in our DFT code, 3 runs (48 to 132 atoms): 25 to 312 s each on 16 vCPUs (AMD EPYC, Intel Xeon)."]}